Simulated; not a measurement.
{"material": "amorphous Si₅₆Ca₄₄ oxynitride with 31% N", "family": "silicate glasses and oxynitrides", "design": {"base": "Si", "second": "Ca", "second_percent": 44, "third": null, "third_percent": 0, "fourth": null, "fourth_percent": 0, "nitrogen": 31}, "nominal_atomic_percent": {"Ca": 18.72, "N": 17.81, "O": 39.65, "Si": 23.82}, "method": "The learned potential PET-MAD-S 1.6 cooled 6 melts of about 101 atoms (starting temperature 3700 to 4200 K) at 82 to 92 K/ps, with its pressure corrected to DFT's, to 45% of their starting temperature, and then to 300 K in a few ps. r²SCAN+rVV10 then relaxed each glass's atoms and volume at 0 K. Springs kept the hot anions from pairing. So fast a quench leaves more disorder than a real glass has, and the composition may really crystallise or unmix. VASP then calculated the cells in r²SCAN+rVV10 at one k-point, without spin. A learned potential proposes how the ions follow a strain or a field, and directions in which it slides are pinned. That can leave one cell's modulus a fifth too high. The moduli are Voigt's averages, an upper bound. Neighbours are counted within 1.32 times the cation's usual distance to its three nearest anions, and their means are over the cations. The mean bond length averages each kind of bond's median. The formation energy is from the elements' crystals and molecules, with no correction. The electrons' responses are plain r²SCAN's. The spectrum is of independent electrons on a finer mesh, with the empty bands raised by HSE06's shift. Tauc's line is fitted where α is 30,000 to 200,000 per cm, and no gap is given where it ends well below the cells' lowest transitions. The index is at 633 nm, from ε∞ in a finite field, with that spectrum's dispersion.", "check_against_measurements": {"summary": "Against measurements on dense films and bulk glasses of oxides and oxynitrides, this method's mean error, and its root-mean-square error in a change, were: density 1% low and 5% (45 cases); Young's modulus 18% low and 21% (29 cases); index 1% high and 3% (34 cases); dielectric constant κ 3% low and 37% (76 cases); Tauc gap 13% low and 23% (31 cases, and 1 with no value). Over amorphous materials of all sorts, they were 1% high and 2% for 50 bond lengths, and 1% high and 13% for 53 coordination numbers. No formation energy or thermal conductivity was compared.", "properties": {"density": {"bar": "met", "least_change_taken_as_resolved": "12%"}, "Young's modulus": {"bar": "missed, with an error in a change of 21% (23% among films), against a bar of 11% and 64% for predicting no change", "least_change_taken_as_resolved": "26%"}, "refractive index": {"bar": "missed, with an error in a change of 4.1% among films, against a bar of 3.5% and 19% for predicting no change", "least_change_taken_as_resolved": "7%"}, "dielectric constant κ": {"bar": "missed, with an error in a change of 37% (45% among films), against a bar of 15% and 90% for predicting no change", "least_change_taken_as_resolved": "45%"}, "Tauc gap": {"bar": "missed, with an error in a change of 23%, against a bar of 9% and 39% for predicting no change", "least_change_taken_as_resolved": "26%"}, "mean bond length": {"bar": "missed, with an error in a change of 2.7% among films, against a bar of 2% and 22% for predicting no change", "least_change_taken_as_resolved": "4%"}, "mean coordination number": {"bar": "missed, with an error in a change of 13% (15% among films), against a bar of 10% and 69% for predicting no change", "least_change_taken_as_resolved": "17%"}}}, "density_g_per_cm3": {"mean": 2.928, "standard_error": 0.026, "cells": 6}, "youngs_modulus_gpa": {"mean": 104.193, "standard_error": 3.849, "cells": 6}, "refractive_index": {"mean": 1.786, "standard_error": 0.006, "cells": 4}, "static_dielectric_constant": {"mean": 10.078, "standard_error": 0.277, "cells": 4}, "tauc_gap_ev": {"mean": 5.244, "standard_error": 0.109, "cells": 4}, "mean_coordination": {"mean": 4.973, "standard_error": 0.045, "cells": 6}, "mean_bond_length_angstrom": {"mean": 2.087, "standard_error": 0.004, "cells": 6}, "formation_energy_ev_per_atom": {"mean": -2.577, "standard_error": 0.011, "cells": 6}, "neighbours": {"Ca": {"N": {"number": 1.579, "median_distance_angstrom": 2.509}, "O": {"number": 4.623, "median_distance_angstrom": 2.393}}, "N": {"Ca": {"number": 1.667, "median_distance_angstrom": 2.509}, "Si": {"number": 2.222, "median_distance_angstrom": 1.704}}, "O": {"Ca": {"number": 2.196, "median_distance_angstrom": 2.393}, "Si": {"number": 1.4, "median_distance_angstrom": 1.653}}, "Si": {"N": {"number": 1.667, "median_distance_angstrom": 1.704}, "O": {"number": 2.333, "median_distance_angstrom": 1.653}}}, "spectrum": {"note": "Near and below the gap it includes the defect states that so fast a quench leaves.", "photon_energy_ev": [4.2, 4.7, 5.2, 5.7, 6.2, 6.7, 7.2, 7.7, 8.2], "epsilon_2": [0.0, 0.014, 0.058, 0.16, 0.416, 0.841, 1.413, 1.93, 2.426]}, "notes_on_the_results": {"remarks": ["HSE06's highest filled and lowest empty levels at Γ, which may be a defect's, lie 3.92, 4.31, 4.38, 3.87 eV apart in the cells. It puts the six levels on each side of the gap 1.03 eV further apart, on average, than r²SCAN does.", "Tauc's line is fitted to the cells' mean r²SCAN spectrum of independent electrons, raised by that much, where α is 30,000 to 200,000 cm⁻¹. α first reaches 10,000 cm⁻¹ at 5.30 eV and 100,000 cm⁻¹ at 6.50 eV.", "The cells' own indices are 1.784, 1.776, 1.781, 1.802, and those cells' mean density is 2.948 g/cm³."]}, "run_times": ["melt and quench on the learned potential PET-MAD-S 1.6, 6 runs (101 atoms): 4,031 to 4,603 s each on 4 vCPUs (AMD EPYC, Intel Xeon).", "r²SCAN+rVV10 relaxation in VASP, 6 runs (101 atoms): 297 to 1,548 s each on 16 vCPUs (AMD EPYC, Intel Xeon).", "r²SCAN response to a field in VASP, 4 runs (101 atoms): 944 to 1,848 s each on 16 vCPUs (AMD EPYC).", "r²SCAN+rVV10 force constants in VASP, 4 runs (101 atoms): 580 to 1,406 s each on 16 vCPUs (AMD EPYC).", "r²SCAN+rVV10 elastic constants in VASP, 6 runs (101 atoms): 649 to 1,428 s each on 16 vCPUs (AMD EPYC, Intel Xeon).", "HSE06 levels in VASP, 4 runs (101 atoms): 166 to 216 s each on 16 vCPUs (AMD EPYC, Intel Xeon).", "r²SCAN optical spectrum in VASP, 4 runs (101 atoms): 474 to 702 s each on 16 vCPUs (AMD EPYC, Intel Xeon)."]}